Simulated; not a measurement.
{"formula": "Pd5TlAs", "space_group": "P4/mmm", "property": "surface energy and work function", "of": {"face": "(1 0 0)", "termination": "half a plane of Pd2Tl, with Pd3As at 2.02 Å beneath it as cut"}, "method": {"name": "r²SCAN on a slab", "program": "dft", "known_error": "In our r²SCAN tests, work functions were 0.2 eV too low on average and up to 0.7 (37 faces of 16 crystals), and five elements' mean surface energies within 21% of measurement; compounds' are untested."}, "notes": ["The surface stress is rough: in our test on one face of a metal, it went from 0.8 to 1.9 N/m with the mesh and the thickness.", "The cut leaves half of one plane on each side, and a face that ends in a whole plane can have very different values.", "The cut breaks 24.4 Pd–Pd (2.85 to 2.95 Å), 14.0 Pd–Tl (2.85 to 2.90 Å) and 7.0 Pd–As (2.50 Å) bonds per nm², for the two new faces together.", "The slab is bare and stoichiometric. A learned potential (PET-OMat) chose its cut and starting positions, from which r²SCAN relaxed it. A reconstruction may have been missed, and no other thickness was tried.", "The values leave out spin–orbit coupling."], "values": {"surface_energy_J_per_m2": 1.28, "work_function_eV": 4.37, "tensile_surface_stress_averaged_over_directions_N_per_m": 1.1, "outer_atoms_move_out_from_slab_middle_A": {"Pd": -0.2, "Tl": 0.09}}, "structure": {"cell": {"a": 4.03, "c": 7.114}, "sites": [["Pd", "1a", 0, 0, 0], ["Pd", "4i", 0, 0.5, 0.2928], ["Tl", "1c", 0.5, 0.5, 0], ["As", "1b", 0, 0, 0.5]], "relaxed_in": "r²SCAN", "starting_structure": "a calculated one from the Materials Project", "slab": {"atoms": 56, "thickness_A": 16.1, "surface_cell": {"a": 4.03, "b": 14.23, "gamma": 90.0}}}, "ground_state": {"method": "r²SCAN", "program": "dft", "energy_above_hull_meV_per_atom": 0, "magnetic_order": "none"}, "notes_on_the_results": {"notes": ["Another cut of this face gives 1.27 J/m², as the mean of its two sides."]}, "run_times": {"this_property": ["The learned potential PET-OMat, first guess at the structure, which DFT may not use (7 atoms): 7 s on 4 vCPUs (Intel Xeon).", "The learned potential PET-OMat, screening and relaxations of candidate slabs, 4 runs (at most 112 atoms): from 39 s (1 face) to 3.8 min (13 faces) on 16 vCPUs (AMD EPYC), summing to 6.4 min.", "r²SCAN relaxation in a fixed cell, 5 runs (cell with vacuum): from 25 s (28 atoms, 49 k-points, 4 steps) to 1.9 min (56 atoms, 25 k-points, 5 steps) on 16 vCPUs (AMD EPYC), summing to 5.2 min.", "r²SCAN single point, 8 runs: from 23 s (14 atoms, 10×10×10 k-mesh) to 1.8 min (56 atoms, 49 k-points, cell with vacuum) on 16 vCPUs (AMD EPYC), summing to 7.4 min.", "r²SCAN single point, 2 runs (7 atoms): 48 s (1,904 k-points) and 69 s (1,862 k-points) on 4 vCPUs (AMD EPYC).", "Together these used 5.2 vCPU-hours.", "These runs were for 5 cuts of its faces together."]}}